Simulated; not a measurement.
{"reaction": "Zr(nBu)Cl3 → ZrHCl3 + C4H8", "what": "β-Hydride elimination from nBu in butyltrichlorozirconium, in the gas", "ligands": {"nBu": "butyl"}, "about": "Each species is calculated as one uncharged molecule in vacuum, in its lowest form found, whatever its form in a real solid, liquid or vapour. Molecules are chosen to fill series, and some have never been made.", "series": ["β-Hydride elimination from nBu in M(nBu)Cl3, in the gas", "β-Hydride elimination from X in ZrCl3X, in the gas"], "method": {"program": "The DFT code, in Gaussian basis sets, with all electrons and scalar relativity (X2C).", "structures": "Shapes, conformers and spins were searched with the learned potential OrbMol-v2. The lowest few of each spin were then relaxed in PBE0-D3(BJ), which also gave the harmonic vibrations. That used x2c-TZVPPall on C and H, and the energies' basis on other atoms.", "energies": "Single points on those structures, each with a search for lower electronic states, in x2c-TZVPPall (quadruple zeta from K on) with added diffuse functions, and with no counterpoise correction. Open shells are unrestricted, and so is a singlet where that lowers it. Each species has the spin that is lowest in ωB97M-V, which is the main method. ωB97M(2) is a double hybrid.", "CCSD(T)": "On restricted Hartree–Fock orbitals, in x2c-TZVPPall, plus MP2's change on going to x2c-QZVPPall with added diffuse functions. Hf to Hg instead have cc-pwCVTZ-PP and cc-pwCVQZ-PP, with core potentials. The valence is correlated, with any shells just under it, and the rest is frozen. It isn't extrapolated to a complete basis.", "thermal_terms": "An ideal gas at 1 bar, of rigid rotors with PBE0-D3(BJ)'s unscaled harmonic vibrations. The entropy of modes under about 100 cm⁻¹ is damped by Grimme's formula. Only one conformer counts, so entropies and free energies of floppy molecules are rough. All the methods share these terms, and the spin–orbit shift.", "charges_and_bond_orders": "Intrinsic charges and spin populations come from the DFT code's own form of intrinsic atomic orbitals, and bond orders are Wiberg–Mayer indices in similar orbitals.", "spin_orbit_coupling": "Its shift is that of self-consistent two-component PBE0, in a triple-zeta basis with spin–orbit core potentials on heavy atoms. A light degenerate radical has its first-order lowering instead, and a free F, Cl or Br atom has its hydride's shift plus that lowering (an atom's from the DFT code's built-in PBE atom)."}, "check_against_measurements": "This kind of step is unchecked, as the check had no such case. On 16 measured enthalpies of reductive elimination (of H2, CH4, SiH4 or a halogen, mostly from groups 13 and 14), ωB97M-V is off by a mean of 11 kJ/mol (3.7%), and passes the marks that were set beforehand.", "check_of_the_search": "Of 139 random reactions that were searched again, with 2.5 times the effort and other random starts, 0 of 263 species and 2 of 32 saddles came out over 4 kJ/mol lower. The largest fall in a barrier was 41 kJ/mol (13%). The reaction enthalpies moved by a mean of 0.1 kJ/mol (0.04%). That leaves out 1 whose repeat hadn't ended.", "products_less_reactants": {"enthalpy_at_298_K_kJ_per_mol": {"ωB97M-V": 133.9, "PBE0-D3(BJ)": 148.4, "r²SCAN-D4": 142.5, "ωB97M(2)": 138.5, "CCSD(T)": 134.6}, "agreement": "The 5 values agree on its sign. They span 14 kJ/mol, or 11% of ωB97M-V's.", "its_parts_kJ_per_mol": {"ωB97M-V electronic energy": 149.2, "spin–orbit shift": 0.0, "PBE0-D3(BJ) zero-point energy": -15.1, "heating to 298 K": -0.1}, "PBE0-D3(BJ)_entropy_at_298_K_J_per_mol_K": 163, "ωB97M-V_Gibbs_energy_at_1_bar_kJ_per_mol": {"298 K": 85, "500 K": 49, "700 K": 14}, "D3(BJ)_dispersion's_part_of_PBE0's_value_kJ_per_mol": 17.2}, "barrier": {"path": "One step, in the reactant's spin, in which a hydrogen moves from the ligand's β carbon to the centre, through a four-membered ring. No other mechanism was searched, and one may be faster.", "search": "It's the lowest found in 24 tries with the learned potential OrbMol-v2, refined in PBE0-D3(BJ). It was followed downhill to both sides in PBE0-D3(BJ) too.", "check_against_measurements": "This reaction counts as unchecked, as the check had too few cases like it. A check on 9 measured activation energies (of β-hydride elimination from alkyls of B, Al and Ga, and of the decay of SiH4, Si2H6 and GeH4) missed its marks, as only 5 gave a saddle in PBE0. With ωB97M-V added for such saddles, 9 of the same cases give one, and ωB97M-V is off by a mean of 10 kJ/mol (6.3%), and most on Si2H6, whose saddle lies under its products. Its changes between like molecules are 83% off, and too few are clear for a verdict.", "notes": ["In enthalpy the saddle lies below the separate products, so parting those takes more than this barrier."], "from_the_separate_reactants_to_the_saddle_without_tunnelling": {"enthalpy_at_298_K_kJ_per_mol": {"ωB97M-V": 105.5, "PBE0-D3(BJ)": 110.3, "r²SCAN-D4": 106.1, "ωB97M(2)": 109.3, "CCSD(T)": 107.7}, "agreement": "The 5 values agree on its sign. They span 5 kJ/mol, or 5% of ωB97M-V's.", "its_parts_kJ_per_mol": {"ωB97M-V electronic energy": 116.5, "spin–orbit shift": 0.0, "PBE0-D3(BJ) zero-point energy": -9.3, "heating to 298 K": -1.8}, "PBE0-D3(BJ)_entropy_at_298_K_J_per_mol_K": -14, "ωB97M-V_Gibbs_energy_at_1_bar_kJ_per_mol": {"298 K": 110, "500 K": 112, "700 K": 114}, "D3(BJ)_dispersion's_part_of_PBE0's_value_kJ_per_mol": -2.2}, "saddle_in_PBE0-D3(BJ)": {"imaginary_wavenumber_cm⁻¹": 130, "breaking": [{"bond": "C–H", "length_Å": 1.935, "order": 0.16}, {"bond": "Zr–C", "length_Å": 2.52, "order": 0.32}], "forming": [{"bond": "Zr–H", "length_Å": 1.84, "order": 0.68}], "moving_hydrogen's_intrinsic_charge_e": -0.2, "centre's_intrinsic_charge_e": 1.22, "atoms_Å": "Zr 0.000 0.000 0.000; C 0.957 -2.774 -2.488; C -0.551 -2.789 -2.344; C -1.079 -2.319 -1.023; C -0.449 -2.474 0.174; H 1.452 -3.392 -1.738; H 1.249 -3.150 -3.469; H 1.349 -1.758 -2.396; H -0.928 -3.813 -2.464; H -1.013 -2.202 -3.139; H -0.815 -0.484 -1.577; H -2.138 -2.078 -1.011; H 0.554 -2.876 0.232; H -1.008 -2.397 1.100; Cl 0.171 2.071 -1.091; Cl -1.487 0.389 1.772; Cl 2.250 -0.524 0.467"}}, "rates": {"method": "Transition-state theory for this one path, with no tunnelling or recrossing. It's capped where the step or its reverse would outrun the collisions of hard spheres 5 Å across. It's the forward rate alone, in the high-pressure limit, so a small molecule at a reactor's pressure can be far slower, and a surface far faster. The rates aren't checked against measurements, and an error of 10 kJ/mol changes one 8-fold at 300 °C. The methods share their entropies, whose error can be tenfold too, and isn't in the spread.", "200 °C": {"log10_of_the_rate_per_s": {"ωB97M-V": 0.7, "PBE0-D3(BJ)": 0.1, "r²SCAN-D4": 0.6, "ωB97M(2)": 0.2, "CCSD(T)": 0.4}, "spread_across_methods_in_powers_of_ten": 0.5, "in_ωB97M-V": {"set_by": "the saddle", "ΔH_kJ_per_mol": 105, "log10_of_the_prefactor_of_exp(−ΔH/RT)_per_s": 12.2}}, "300 °C": {"log10_of_the_rate_per_s": {"ωB97M-V": 2.8, "PBE0-D3(BJ)": 2.4, "r²SCAN-D4": 2.7, "ωB97M(2)": 2.5, "CCSD(T)": 2.6}, "spread_across_methods_in_powers_of_ten": 0.4, "in_ωB97M-V": {"set_by": "the saddle", "ΔH_kJ_per_mol": 105, "log10_of_the_prefactor_of_exp(−ΔH/RT)_per_s": 12.3}}, "400 °C": {"log10_of_the_rate_per_s": {"ωB97M-V": 4.3, "PBE0-D3(BJ)": 3.9, "r²SCAN-D4": 4.3, "ωB97M(2)": 4.0, "CCSD(T)": 4.1}, "spread_across_methods_in_powers_of_ten": 0.4, "in_ωB97M-V": {"set_by": "the saddle", "ΔH_kJ_per_mol": 104, "log10_of_the_prefactor_of_exp(−ΔH/RT)_per_s": 12.4}}}, "species": [{"species": "Zr(nBu)Cl3", "name": "butyltrichlorozirconium", "formula": "C4H9Cl3Zr", "spin": "singlet", "starts_relaxed": {"by the learned potential": 32, "by DFT, until clearly higher": 3}, "in_PBE0-D3(BJ)": {"bonds_to_the_centre": [{"ligand": "nBu", "count": 1, "distances_Å": {"Zr–C": 2.159}, "bond_order": 0.9, "relaxed_force_constant_N_per_m": 217, "ligand's_intrinsic_charge_e": -0.21}, {"ligand": "Cl", "count": 2, "distances_Å": {"Zr–Cl": 2.345}, "bond_order": 0.99, "relaxed_force_constant_N_per_m": 222, "ligand's_intrinsic_charge_e": -0.37}, {"ligand": "Cl", "count": 1, "distances_Å": {"Zr–Cl": 2.333}, "bond_order": 1.03, "relaxed_force_constant_N_per_m": 232, "ligand's_intrinsic_charge_e": -0.34}], "angles_degrees": {"C–Zr–Cl": [105, 107], "Cl–Zr–Cl": [109, 118]}, "centre's_charge_e": {"intrinsic": 1.28, "Bader": 2.29}, "dipole_moment_D": 3.09, "highest_filled_level_eV": -7.77, "orbital_gap_eV": 5.58, "zero_point_energy_kJ_per_mol": 325.7, "entropy_at_298_K_J_per_mol_K": 475, "strongest_harmonic_infrared_bands_[cm⁻¹,km/mol]": [[380, 60], [405, 120], [472, 50], [550, 42], [2751, 72]], "atoms_Å": "Zr 0.000 0.000 0.000; C 1.541 -0.686 4.469; C 1.010 -1.526 3.323; C -0.113 -0.843 2.557; C -0.590 -1.602 1.322; H 1.950 0.260 4.105; H 2.337 -1.206 5.004; H 0.753 -0.453 5.188; H 0.635 -2.484 3.692; H 1.820 -1.758 2.625; H 0.273 0.182 2.306; H -0.953 -0.609 3.215; H -1.659 -1.816 1.318; H -0.036 -2.528 1.155; Cl -1.348 1.852 0.500; Cl 2.326 0.242 0.205; Cl -0.506 -0.765 -2.145"}}, {"species": "ZrHCl3", "name": "trichlorohydridozirconium", "formula": "HCl3Zr", "spin": "singlet", "starts_relaxed": {"by the learned potential": 16, "by DFT, until clearly higher": 3}, "in_PBE0-D3(BJ)": {"bonds_to_the_centre": [{"ligand": "H", "count": 1, "distances_Å": {"Zr–H": 1.824}, "bond_order": 0.87, "relaxed_force_constant_N_per_m": 175, "ligand's_intrinsic_charge_e": -0.27}, {"ligand": "Cl", "count": 3, "distances_Å": {"Zr–Cl": 2.316}, "bond_order": 1.07, "relaxed_force_constant_N_per_m": 245, "ligand's_intrinsic_charge_e": -0.32}], "angles_degrees": {"Cl–Zr–Cl": [113, 114], "Cl–Zr–H": [105]}, "centre's_charge_e": {"intrinsic": 1.24, "Bader": 2.3}, "dipole_moment_D": 0.15, "highest_filled_level_eV": -9.16, "orbital_gap_eV": 6.48, "zero_point_energy_kJ_per_mol": 25.2, "entropy_at_298_K_J_per_mol_K": 346, "strongest_harmonic_infrared_bands_[cm⁻¹,km/mol]": [[384, 12], [397, 59], [504, 295], [1745, 245]], "atoms_Å": "Zr 0.000 0.000 0.000; H 0.435 -1.769 0.099; Cl 0.145 0.534 -2.249; Cl 1.575 1.089 1.302; Cl -2.151 0.147 0.848"}}, {"species": "C4H8", "name": "1-butene", "formula": "C4H8", "smiles": "C=CCC", "spin": "singlet"}], "run_times": ["search over shapes, conformers and spins, with the learned potential OrbMol-v2, 3 runs (5 to 17 atoms): 21 to 84 s each on 4 vCPUs (AMD EPYC).", "PBE0-D3(BJ) relaxations and vibrations, in the DFT code (17 atoms): 386 s on 8 vCPUs (AMD EPYC).", "single points in four functionals, with PBE0's charges and bond orders, in the DFT code, 2 runs (17 atoms): 175 to 192 s each on 8 vCPUs (AMD EPYC).", "PBE0-D3(BJ) relaxations and vibrations, in the DFT code, 2 runs (5 to 12 atoms): 38 to 275 s each on 4 vCPUs (AMD EPYC).", "single points in four functionals, with PBE0's charges and bond orders, in the DFT code, 2 runs (5 to 12 atoms): 33 to 81 s each on 4 vCPUs (AMD EPYC).", "PBE0 single points without and with spin–orbit coupling, in the DFT code, 2 runs (17 atoms): 18 to 27 s each on 8 vCPUs (AMD EPYC).", "CCSD(T) in a triple-zeta basis, and MP2 in a quadruple-zeta one, in the DFT code, 2 runs (17 atoms): 300 to 404 s each on 32 vCPUs (Intel Xeon).", "PBE0 single points without and with spin–orbit coupling, in the DFT code, 2 runs (5 to 12 atoms): 5 to 7 s each on 4 vCPUs (AMD EPYC).", "CCSD(T) in a triple-zeta basis, and MP2 in a quadruple-zeta one, in the DFT code, 2 runs (5 to 12 atoms): 26 to 27 s each on 8 vCPUs (AMD EPYC).", "search for the saddle point, with the learned potential OrbMol-v2 (17 atoms): 284 s on 4 vCPUs (AMD EPYC).", "PBE0-D3(BJ) saddle search and vibrations, in the DFT code (17 atoms): 761 s on 8 vCPUs (AMD EPYC)."]}